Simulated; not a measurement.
{"formula": "B3N3Cl6", "space_group": "R3", "property": "relaxed structure and formation energy", "method": {"name": "r²SCAN+rVV10", "program": "dft", "known_error": "On crystals of molecules or chains in our tests, it missed measured formation enthalpies by 0.07 eV per atom and volumes by 3% on average. Its competing phases and elements may have used any of our builds. Put on one zero, their energies agreed within 0.13 meV per atom in nine of ten, but about one magnetic run in fifty ended in another state."}, "notes": ["A learned potential took the relaxation's first steps, and DFT finished it. No distortion of lower symmetry was looked for, except any that an order of spins or orbitals brings, so the crystal may be unstable against one.", "The hull is built from a list of measured and predicted phases of these elements, in the same method. Most of those were relaxed by a learned potential and then loosely by DFT, which in a few left the potential's cell as it was.", "The cohesive energy is relative to free atoms, and not to free molecules.", "A label such as Cl1 counts that element's sites, in the structure's order.", "Our list of phases has no other structure of this formula, so none was compared.", "In a crystal of molecules, the gap in r²SCAN+rVV10 was typically 35 to 45% narrower than by G₀W₀ in our tests."], "structure": {"cell": {"a": 8.767, "c": 9.835}, "sites": [["B", "9b", 0.0657, 0.8755, 0], ["N", "9b", 0.1821, 0.063, 0.9993], ["Cl", "9b", 0.0674, 0.263, 0.6651], ["Cl", "9b", 0.1423, 0.7266, 0.0046]], "relaxed_in": "r²SCAN+rVV10", "before_relaxation": {"source": "a measured one from the Crystallography Open Database", "space_group": "R3", "cell": {"a": 8.847, "c": 10.321}, "sites": [["B", "9b", 0.0626, 0.8783, 0], ["N", "9b", 0.1822, 0.0654, 0.9991], ["Cl", "9b", 0.0666, 0.2604, 0.6653], ["Cl", "9b", 0.1422, 0.7358, 0.0037]]}}, "values": {"formation_energy_eV_per_atom": -0.715, "energy_above_hull_meV_per_atom": 309, "cohesive_energy_eV_per_atom": 4.15, "band_gap_eV": 2.91, "gap_is_direct": false, "least_direct_gap_eV": 2.98, "density_g_per_cm3": 2.19, "volume_Å3_per_atom": 18.18, "magnetic_order": "none", "dimensions_of_bonding": 0, "is_polar": true, "nearest_neighbours_Å": {"B–N": 1.44, "N–Cl": 1.71, "B–Cl": 1.74}, "neighbours": {"B": "2 N at 1.44 Å (116° apart) and 1 Cl at 1.74 Å", "N": "2 B at 1.44 Å (124° apart) and 1 Cl at 1.71 Å", "Cl1": "1 N at 1.71 Å", "Cl2": "1 B at 1.74 Å"}, "lowest_mixture_of_other_formulas": [{"formula": "BCl3", "space_group": "P6_3/m", "share_of_atoms": 0.667, "formation_energy_eV_per_atom": -1.172, "structure_is_from": "the Materials Project"}, {"formula": "N2", "space_group": "P4_2/mnm", "share_of_atoms": 0.167, "formation_energy_eV_per_atom": -0.047, "structure_is_from": "the Materials Project"}, {"formula": "BN", "space_group": "P6_3/mmc", "share_of_atoms": 0.167, "formation_energy_eV_per_atom": -1.409, "structure_is_from": "the Materials Project"}], "energy_above_that_mixture_meV_per_atom": 309}, "measured": ["Measured at an unlisted temperature: a = 8.847 Å and c = 10.321 Å (Groeneveld et al., Acta Crystallographica B, 1972; COD 2105409). The relaxed volume is 6.4% smaller. In the measured cell, the relaxed fractional coordinates put every atom within 0.09 Å of its measured place."], "notes_on_the_results": {"notes": ["Its volume ends 6% smaller than in the measured structure from which it began. The calculation leaves out thermal and zero-point expansion.", "The strongest bonds, judged by their lengths, form separate B₃N₃Cl₆ groups, and the shortest contact between those is B–Cl at 3.44 Å.", "The formation energy is relative to α-rhombohedral B, N₂ molecules and Cl₂ molecules.", "No moments survive from a start with parallel spins.", "The band gap is indirect, from a point near k = (0, 0, 0.1) to the zone-boundary point k = (0, 1, 0.5). The least direct gap lies at a point near k = (0, 0, 0.11). Here k is in the reciprocal axes of the conventional cell."]}, "run_times": {"relaxation_and_ground_state": ["r²SCAN+rVV10 single point (12 atoms, 54 k-points, spin-polarised): 19 s on 4 vCPUs (Intel Xeon).", "r²SCAN+rVV10 relaxation, 2 runs (12 atoms): 7 s (54 k-points, 7 steps) and 8 s (196 k-points, 2 steps) on 16 vCPUs (Intel Xeon).", "r²SCAN+rVV10 single point with band energies (12 atoms, 54 k-points, bands at 62 k-points): 13 s on 16 vCPUs (Intel Xeon).", "r²SCAN+rVV10 single point with band energies, 2 runs (12 atoms, 54 k-points, bands at 7 k-points): 8 to 13 s each on 4 vCPUs (Intel Xeon).", "Together these used 10 vCPU-minutes."]}}